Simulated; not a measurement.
{"formula": "Sr5Sb3", "space_group": "P6_3/mcm", "property": "relaxed structure and formation energy", "method": {"name": "r²SCAN+rVV10", "program": "dft", "known_error": "On compounds with a large volume per atom in our tests, it missed measured formation enthalpies by 0.06 eV per atom and volumes by 1.7% on average. Its competing phases and elements may have used one too. Put on one zero, their energies agreed within 0.13 meV per atom in nine of ten, but about one magnetic run in fifty ended in another state."}, "notes": ["A learned potential took the relaxation's first steps, and DFT finished it. No distortion of lower symmetry was looked for, except any that an order of spins or orbitals brings, so the crystal may be unstable against one.", "The values with spin–orbit coupling rest on a further run, with no atom moved and the spins started along c. All the others leave it out.", "The hull is built from a list of measured and predicted phases of these elements, in the same method. Most of those were relaxed by a learned potential and then loosely by DFT, which in a few left the potential's cell as it was.", "A label such as Sr1 counts that element's sites, in the structure's order.", "r²SCAN+rVV10 can give a metal moments that are too large, or that the real one lacks, and can choose the wrong order."], "caution": "Some of these results are doubtful; see the notes after them.", "structure": {"cell": {"a": 9.525, "c": 7.377}, "sites": [["Sr", "4d", "1/3", "2/3", 0], ["Sr", "6g", 0.2533, 0, 0.25], ["Sb", "6g", 0.6102, 0, 0.25]], "relaxed_in": "r²SCAN+rVV10", "before_relaxation": {"source": "a calculated one from the Materials Project", "space_group": "P6_3/mcm", "cell": {"a": 9.572, "c": 7.454}, "sites": [["Sr", "4d", "1/3", "2/3", 0], ["Sr", "6g", 0.2532, 0, 0.25], ["Sb", "6g", 0.6103, 0, 0.25]]}}, "values": {"formation_energy_eV_per_atom": -1.224, "energy_above_hull_meV_per_atom": 0, "cohesive_energy_eV_per_atom": 3.49, "band_gap_eV": 0.0, "states_at_fermi_level_per_eV_per_atom": 0.04, "unenhanced_sommerfeld_coefficient_mJ_per_K2_per_mol_of_atoms": 0.09, "density_g_per_cm3": 4.6, "volume_Å3_per_atom": 36.23, "magnetic_order": "ferromagnetic", "kind_of_order_is_decided_in_this_method": false, "net_moment_μB_per_formula_unit": 0.98, "formation_energy_with_spin_orbit_eV_per_atom": -1.224, "band_gap_with_spin_orbit_eV": 0.0, "states_at_fermi_level_with_spin_orbit_per_eV_per_atom": 0.04, "dimensions_of_bonding": 3, "is_polar": false, "nearest_neighbours_Å": {"Sr–Sb": 3.26}, "neighbours": {"Sr1": "6 Sb at 3.47 Å and 8 Sr (2 at 3.69 and 6 at 4.06 Å)", "Sr2": "5 Sb (2 at 3.26, 1 at 3.40 and 2 at 3.91 Å) and 6 Sr (4 at 4.06 and 2 at 4.18 Å)", "Sb": "9 Sr (7 at 3.26 to 3.47 and 2 at 3.91 Å)"}, "lowest_mixture_of_other_formulas": [{"formula": "Sr3Sb2", "space_group": "Pnma", "share_of_atoms": 0.625, "formation_energy_eV_per_atom": -1.257, "structure_is_by_analogy": true}, {"formula": "Sr2Sb", "space_group": "I4/mmm", "share_of_atoms": 0.375, "formation_energy_eV_per_atom": -1.057, "structure_is_from": "the Materials Project"}]}, "measured": ["Measured on Sr5Sb3 (Pnma): volume 36.32 Å³/atom (130 K, diffraction)."], "notes_on_the_results": {"notes": ["The states at the Fermi level are averaged over about 0.1 eV. Its bands overlap so little that this average may be what gives it most of them, so they and the Sommerfeld coefficient are only rough.", "The formation energy is relative to fcc Sr (ferromagnetic in r²SCAN+rVV10, unlike the real metal; the moments lower it by about 8 meV per atom) and rhombohedral Sb.", "Another structure of this formula, one from the Materials Project in space group Pnma, lies 5 meV per atom above the crystal, which counts as a tie, and has nearly the same volume.", "The relaxed crystal is itself among the listed phases, one from the Materials Project, and the Materials Project or the COD lists a sample in its space group.", "The magnetic order is undecided, since a rougher run with opposed spins, which are slight within the atomic spheres, ended near or below parallel spins and wasn't followed up.", "It has no gap, as the valence and conduction bands overlap, by at least 0.10 eV.", "With spin–orbit coupling it has no gap, as the valence and conduction bands, of both spins together, overlap by at least 0.10 eV. Without it there is none, as they overlap by at least 0.10 eV. The two overlaps come from different k-points, so a change in them needn't all be the coupling's.", "Its bands, in r²SCAN+rVV10, touch or overlap only slightly, and that functional can close a real gap."]}, "run_times": {"relaxation_and_ground_state": ["r²SCAN+rVV10 single point, 8 runs (16 atoms): from 8 s (80 k-points, light settings) to 68 s (80 k-points, spin-polarised, light settings) on 4 vCPUs, summing to 4.6 min.", "r²SCAN+rVV10 single point (32 atoms, 40 k-points, spin-polarised, light settings): 15 s on 16 vCPUs (AMD EPYC).", "r²SCAN+rVV10 single point (32 atoms, 48 k-points, spin-polarised, light settings): 3 s on one H100 GPU.", "r²SCAN+rVV10 relaxation, 3 runs (16 atoms): from 16 s (189 k-points, 2 steps) to 55 s (80 k-points, 5 steps) on 4 vCPUs, summing to 2.1 min.", "r²SCAN+rVV10 relaxation (16 atoms, 189 k-points, spin-polarised, 2 steps): 15 s on 16 vCPUs (AMD EPYC).", "r²SCAN+rVV10 single point with band energies, 4 runs (16 atoms, 189 k-points, spin-polarised): from 14 s (bands at 14 k-points) to 30 s (bands at 64 k-points) on 16 vCPUs (AMD EPYC), summing to 78 s.", "r²SCAN+rVV10 single point with band energies (16 atoms, 189 k-points, bands at 64 k-points, spin-polarised): 4 s on one H100 GPU.", "r²SCAN+rVV10 single point with density of states (16 atoms, 36 k-points, 288-point k-mesh for the density of states, spin-polarised): 3 s on one H100 GPU.", "r²SCAN+rVV10+SOC single point with density of states (16 atoms, 36 k-points, 288-point k-mesh for the density of states): 3.4 min on 16 vCPUs (AMD EPYC).", "r²SCAN+rVV10+SOC single point with band energies (16 atoms, 36 k-points, bands at 13 k-points): 16 min on 4 vCPUs (Intel Xeon 6975P-C).", "Together these used 2.9 vCPU-hours and 10 s of an H100."]}}